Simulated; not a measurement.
{"series": "Core levels after adsorption of compounds of Ru on bare Ir(111)", "what_changes": "the ligands", "about": "These values are gathered from the members' own records, and the series may have further members that aren't given here. A pair of members is compared in the methods that have both. The methods disagree on it if two put it in opposite orders, each by more than any stated margin, and it's otherwise too close to tell if one is within that margin. Signs are counted likewise. A percentage is null where the mean size is within the margin. Agreement between methods doesn't show that they're right.", "quantities": [{"quantity": "Ru 3d5/2 binding energy from the Fermi level, in eV", "methods_and_checks": ["Plane-wave PAW DFT in VASP 6.6.1, as the difference of total energies with and without a core hole, corrected on a surface for the hole's periodic images. Each functional takes the same structure, which r²SCAN+rVV10 in our DFT code relaxed, mostly from a learned potential's proposal. Each element's binding energies are tied to one measured line, so the functionals' agreement on their size shows little, and it's their changes between members that test them. The runs have a frozen core, and on our test molecules r²SCAN's 2p shifts of Al, Si, P and S were on average 6 to 7% larger than all-electron PySCF's, by up to 0.6 eV, and some metals' were off by as large a share or more. A small shift whose initial- and final-state parts nearly cancel can be off by a larger one. A member with unlike atoms of an element gives the sort that its note names. Unless the quantity names an element, that atom can be of another element from one member to the next, as the one that binds comes first. Outside metals each face has its own zero, its vacuum level, so a change of binding energy between faces includes that of their potentials, and spectra wouldn't show it as it stands. Members can differ in their site and coverage, and their own records have the known errors."], "members": [{"member": "RuO4", "note": "3d5/2 of Ru in RuO4, bonded to 4 O, and to Ir of the surface; its sort is unchecked against measurements", "r²SCAN": 282.32, "RPBE": 282.11, "PBEsol": 282.07}, {"member": "RuCp2", "note": "3d5/2 of Ru in RuCp2, bonded to 6 C, and to 4 Ir of the surface; its own record has a doubt; its sort is unchecked against measurements", "r²SCAN": 279.94, "RPBE": 279.9, "PBEsol": 279.88}, {"member": "Ru(EtCp)2", "note": "3d5/2 of Ru in Ru(EtCp)2, bonded to 6 C, and to 3 Ir of the surface; its own record has a doubt; its sort is unchecked against measurements", "r²SCAN": 280.06, "RPBE": 280.01, "PBEsol": 279.98}], "agreement": {"margin": 0.1, "all methods": {"on_each_member's_sign": {"agree": 3, "disagree": 0}, "on_each_pair's_order": {"agree": 2, "disagree": 0, "too_close_to_tell": 1}}, "RPBE against r²SCAN": {"on_each_member's_sign": {"agree": 3, "disagree": 0}, "on_each_pair's_order": {"agree": 3, "disagree": 0}, "mean_difference": -0.1, "mean_absolute_difference_as_percent_of_the_mean_size": 0.0, "mean_absolute_difference_in_changes_between_members_as_percent_of_their_mean_size": 7.1}, "PBEsol against r²SCAN": {"on_each_member's_sign": {"agree": 3, "disagree": 0}, "on_each_pair's_order": {"agree": 2, "disagree": 0, "too_close_to_tell": 1}, "mean_difference": -0.13, "mean_absolute_difference_as_percent_of_the_mean_size": 0.0, "mean_absolute_difference_in_changes_between_members_as_percent_of_their_mean_size": 8.0}}}, {"quantity": "shift of the named atom's line from the free molecule's, in eV", "methods_and_checks": ["Plane-wave PAW DFT in VASP 6.6.1, as the difference of total energies with and without a core hole, corrected on a surface for the hole's periodic images. Each functional takes the same structure, which r²SCAN+rVV10 in our DFT code relaxed, mostly from a learned potential's proposal. Each element's binding energies are tied to one measured line, so the functionals' agreement on their size shows little, and it's their changes between members that test them. The runs have a frozen core, and on our test molecules r²SCAN's 2p shifts of Al, Si, P and S were on average 6 to 7% larger than all-electron PySCF's, by up to 0.6 eV, and some metals' were off by as large a share or more. A small shift whose initial- and final-state parts nearly cancel can be off by a larger one. A member with unlike atoms of an element gives the sort that its note names. Unless the quantity names an element, that atom can be of another element from one member to the next, as the one that binds comes first. Outside metals each face has its own zero, its vacuum level, so a change of binding energy between faces includes that of their potentials, and spectra wouldn't show it as it stands. Members can differ in their site and coverage, and their own records have the known errors."], "members": [{"member": "RuO4", "note": "3d5/2 of Ru in RuO4, bonded to 4 O, and to Ir of the surface; counted from free RuO4's Ru bonded to 4 O; its sort is unchecked against measurements", "r²SCAN": -7.77, "RPBE": -7.42, "PBEsol": -7.13}, {"member": "RuCp2", "note": "3d5/2 of Ru in RuCp2, bonded to 6 C, and to 4 Ir of the surface; counted from free RuCp2's Ru bonded to 10 C; its own record has a doubt; its sort is unchecked against measurements", "r²SCAN": -0.27, "RPBE": -0.41, "PBEsol": -0.19}, {"member": "Ru(EtCp)2", "note": "3d5/2 of Ru in Ru(EtCp)2, bonded to 6 C, and to 3 Ir of the surface; counted from free Ru(EtCp)2's Ru bonded to 10 C; its own record has a doubt; its sort is unchecked against measurements", "r²SCAN": 0.14, "RPBE": -0.01, "PBEsol": 0.2}], "agreement": {"margin": 0.1, "all methods": {"on_each_member's_sign": {"agree": 2, "disagree": 0, "too_close_to_tell": 1}, "on_each_pair's_order": {"agree": 3, "disagree": 0}}, "RPBE against r²SCAN": {"on_each_member's_sign": {"agree": 2, "disagree": 0, "too_close_to_tell": 1}, "on_each_pair's_order": {"agree": 3, "disagree": 0}, "mean_difference": 0.02, "mean_absolute_difference_as_percent_of_the_mean_size": 7.8, "mean_absolute_difference_in_changes_between_members_as_percent_of_their_mean_size": 6.3}, "PBEsol against r²SCAN": {"on_each_member's_sign": {"agree": 3, "disagree": 0}, "on_each_pair's_order": {"agree": 3, "disagree": 0}, "mean_difference": 0.26, "mean_absolute_difference_as_percent_of_the_mean_size": 9.5, "mean_absolute_difference_in_changes_between_members_as_percent_of_their_mean_size": 7.3}}}, {"quantity": "shift from the substrate's own line, of a surface atom that the species has changed, in eV", "methods_and_checks": ["Plane-wave PAW DFT in VASP 6.6.1, as the difference of total energies with and without a core hole, corrected on a surface for the hole's periodic images. Each functional takes the same structure, which r²SCAN+rVV10 in our DFT code relaxed, mostly from a learned potential's proposal. Each element's binding energies are tied to one measured line, so the functionals' agreement on their size shows little, and it's their changes between members that test them. The runs have a frozen core, and on our test molecules r²SCAN's 2p shifts of Al, Si, P and S were on average 6 to 7% larger than all-electron PySCF's, by up to 0.6 eV, and some metals' were off by as large a share or more. A small shift whose initial- and final-state parts nearly cancel can be off by a larger one. A member with unlike atoms of an element gives the sort that its note names. Unless the quantity names an element, that atom can be of another element from one member to the next, as the one that binds comes first. Outside metals each face has its own zero, its vacuum level, so a change of binding energy between faces includes that of their potentials, and spectra wouldn't show it as it stands. Members can differ in their site and coverage, and their own records have the known errors."], "members": [{"member": "RuO4", "note": "4f7/2 of surface Ir bonded to 9 Ir, and to O of the species; its sort is unchecked against measurements", "r²SCAN": 0.18, "RPBE": 0.17, "PBEsol": 0.18}, {"member": "RuCp2", "note": "4f7/2 of surface Ir bonded to 9 Ir, and to C of the species; its own record has a doubt; its sort is unchecked against measurements", "r²SCAN": -0.31, "RPBE": -0.3, "PBEsol": -0.3}, {"member": "Ru(EtCp)2", "note": "4f7/2 of surface Ir bonded to 9 Ir, and to C of the species; its own record has a doubt; its sort is unchecked against measurements", "r²SCAN": -0.39, "RPBE": -0.38, "PBEsol": -0.37}], "agreement": {"margin": 0.1, "all methods": {"on_each_member's_sign": {"agree": 3, "disagree": 0}, "on_each_pair's_order": {"agree": 2, "disagree": 0, "too_close_to_tell": 1}}, "RPBE against r²SCAN": {"on_each_member's_sign": {"agree": 3, "disagree": 0}, "on_each_pair's_order": {"agree": 2, "disagree": 0, "too_close_to_tell": 1}, "mean_difference": 0.00333, "mean_absolute_difference_as_percent_of_the_mean_size": 3.4, "mean_absolute_difference_in_changes_between_members_as_percent_of_their_mean_size": 3.5}, "PBEsol against r²SCAN": {"on_each_member's_sign": {"agree": 3, "disagree": 0}, "on_each_pair's_order": {"agree": 2, "disagree": 0, "too_close_to_tell": 1}, "mean_difference": 0.01, "mean_absolute_difference_as_percent_of_the_mean_size": 3.4, "mean_absolute_difference_in_changes_between_members_as_percent_of_their_mean_size": 3.5}}}, {"quantity": "C 1s binding energy from the Fermi level, in eV", "methods_and_checks": ["Plane-wave PAW DFT in VASP 6.6.1, as the difference of total energies with and without a core hole, corrected on a surface for the hole's periodic images. Each functional takes the same structure, which r²SCAN+rVV10 in our DFT code relaxed, mostly from a learned potential's proposal. Each element's binding energies are tied to one measured line, so the functionals' agreement on their size shows little, and it's their changes between members that test them. The runs have a frozen core, and on our test molecules r²SCAN's 2p shifts of Al, Si, P and S were on average 6 to 7% larger than all-electron PySCF's, by up to 0.6 eV, and some metals' were off by as large a share or more. A small shift whose initial- and final-state parts nearly cancel can be off by a larger one. A member with unlike atoms of an element gives the sort that its note names. Unless the quantity names an element, that atom can be of another element from one member to the next, as the one that binds comes first. Outside metals each face has its own zero, its vacuum level, so a change of binding energy between faces includes that of their potentials, and spectra wouldn't show it as it stands. Members can differ in their site and coverage, and their own records have the known errors."], "members": [{"member": "RuCp2", "note": "1s of C in RuCp2, bonded to H and 2 C, and to Ir of the surface; the mean of 3 at 283.64 and 1 at 284.18 in r²SCAN; its own record has a doubt; its sort is unchecked against measurements", "r²SCAN": 283.77, "RPBE": 283.84, "PBEsol": 283.94}, {"member": "Ru(EtCp)2", "note": "1s of C in Ru(EtCp)2, bonded to H and 2 C, and to Ir of the surface; its own record has a doubt; its sort is unchecked against measurements", "r²SCAN": 283.7, "RPBE": 283.79, "PBEsol": 283.89}], "agreement": {"margin": 0.1, "all methods": {"on_each_member's_sign": {"agree": 2, "disagree": 0}, "on_each_pair's_order": {"agree": 0, "disagree": 0, "too_close_to_tell": 1}}, "RPBE against r²SCAN": {"on_each_member's_sign": {"agree": 2, "disagree": 0}, "on_each_pair's_order": {"agree": 0, "disagree": 0, "too_close_to_tell": 1}, "mean_difference": 0.08, "mean_absolute_difference_as_percent_of_the_mean_size": 0.0, "mean_absolute_difference_in_changes_between_members_as_percent_of_their_mean_size": null}, "PBEsol against r²SCAN": {"on_each_member's_sign": {"agree": 2, "disagree": 0}, "on_each_pair's_order": {"agree": 0, "disagree": 0, "too_close_to_tell": 1}, "mean_difference": 0.18, "mean_absolute_difference_as_percent_of_the_mean_size": 0.1, "mean_absolute_difference_in_changes_between_members_as_percent_of_their_mean_size": null}}}]}